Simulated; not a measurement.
{"title": "Selective deposition: RuO₄ [ruthenium tetroxide] on a layer of the inhibitor OctPO₃H₂ [octylphosphonic acid] on bare Ru(0001)", "layer": {"each_molecule_binds_by": "OctPO₃H₂ → PC₈H₁₈O₃* + ½ H₂", "molecules_in_the_full_cell": 9, "molecules_per_nm2": 5.7, "note": "The layer is taken as given here, whether or not it would form and last at a process's temperature. Its groups differ in their H atoms, and by their shortest bonds the cell has 5 PC₈H₁₈O₃, 2 PC₈H₁₉O₃ and 2 PC₈H₁₇O₃."}, "notation": "A star marks what is bound to the surface, and an inhibitor's group is written as its formula in square brackets.", "series": [{"series": "Selective deposition: RuO₄ [ruthenium tetroxide] on a layer of OctPO₃H₂ [octylphosphonic acid] on each surface", "what_changes": "the surface"}, {"series": "Selective deposition: each precursor on a layer of OctPO₃H₂ [octylphosphonic acid] on bare Ru(0001)", "what_changes": "the precursor"}, {"series": "Selective deposition: RuO₄ [ruthenium tetroxide] on a layer of each inhibitor on bare Ru(0001)", "what_changes": "the inhibitor"}], "method": {"slab": "The slab was cut from the bulk crystal, with 4 atomic layers. The lowest 2 are held at the bulk's places. Its pattern was then repeated in a wider cell. Learned potentials proposed the layer's packing. For this record DFT relaxed all but the 50 held atoms of the slab's 370 (Ru₁₀₀P₉C₇₂H₁₆₂O₂₇), in a periodic cell of 13.49 by 13.49 Å at 120° (1.57 nm²) that is 37.5 Å high. Those atoms and that height are the full layer's.", "dft": "Plane-wave PAW DFT, with a cutoff of 540 eV (around which the plane waves fade out), a 2×2 mesh of k-points shifted from Γ by 0.5 and 0.5 of a step, Gaussian smearing of 0.2 eV and a dipole correction. Each gas is one molecule in a box, at the same cutoff. Structures were converged on r²SCAN+rVV10's own forces, to 0.05 eV/Å, or at worst 0.1, unless a doubt says otherwise, by our optimiser, in which a learned potential only chooses the next point. Each energy is then a single point with a search for lower electronic states, magnetic ones included. The values in optB88-vdW and rev-vdW-DF2 are such single points on r²SCAN+rVV10's structures, and not those methods' own minima or saddles.", "search": "The structures were proposed by the potential PET-MAD (PET-MAD-S 1.6, learned from r²SCAN without spin), with D3(BJ) added. For binding, the whole precursor was dropped on the layer from up to 32 starts, and the lowest were briefly annealed with the layer. A reaction's own start counts as bound too, unless the potential's way in to it has a hump that would hinder it. A lower start behind such a hump is noted, or listed as a reaction if it binds by over 1.8 eV. Each search's energies count from the lowest, in DFT, of a few forms of the layer alone, among them any lower one that it had itself made. These reactions were searched, unless a note says otherwise: the sort that is fastest on the clean face and up to two others, at the roomiest places that the layer leaves, and the likeliest of a few sorts of attack on the inhibitor. For each, the precursor was lowered into the layer from up to 32 starts, held with its bonds half made, and annealed. The lowest structures were climbed to saddles, or scanned along those bonds. Where the top was low, the precursor was also drawn back out by stages, to look for a higher point on its way in. DFT then converged the best path's top and its products, but didn't follow the path between them. A saddle has a negative curvature in DFT along the reacting bonds, and may have soft unstable motions besides. Where none was reached, the top is a structure that springs held, without the springs' energy, which can lie above or below the true saddle. Where the way in has a top too, the values are for the one whose free energy at 500 K is estimated to be higher, and each rate takes whichever is higher by its own method and temperature. A second learned potential also annealed some of the best structures, and its structure is used where DFT found that clearly lower. A lower pose or path, or another reaction altogether, may exist.", "warnings": "The optimiser's points go through the program's interface for dynamics, which can warn of a trajectory's energy whenever the search jumps to an unrelated structure. A real change of electronic state at a given structure shows against its single point, and is then listed as a doubt.", "states": "All of these are r²SCAN+rVV10's, unless a key names another method. An atom's number is its place in the cell, and a bonded neighbour is any atom within about 1.3 times the sum of the covalent radii, which at a saddle can be a mere contact. Energies count from the surface before the step, with any arriving gas far away. Atoms' moments are Hirshfeld's. The dipole is the whole cell's, and is positive where its positive end is on top. The room above a site is the mean distance to the inhibitors' nearest heavy atom from points 1.5, 3 and 4.5 Å above it, each counted up to 6 Å. Positions are those of the precursor and the atoms that hold it, with the vacuum along +z.", "rates": "Rates are by transition-state theory, from each named method's energies on r²SCAN+rVV10's structures, with a value for each temperature. The spread is the range of the methods' logarithms. rev-vdW-DF2 and optB88-vdW are close kin, so their agreement shows little. Gases are ideal, with their translation, rigid rotation, symmetry number and spin. Vibrations from the clean face are r²SCAN+rVV10's harmonic ones for the same sort of state without the inhibitor, so they leave out any entropy that crowding takes. Estimated vibrations come from a rule of ours, which turns a gas's rigid motions into soft vibrations and is fitted to calculated ones, so their prefactors are only typical ones. On 919 calculated states, most of them outside that fit, it misses the free energy's thermal part by 12% on average (about 13-fold in a rate at 280 °C), and by far more with bulky ligands, so it's shifted to match a like calculated state where there is one. Every site is taken to cover 0.2 nm², to match the calculated one, to ignore its neighbours and to trap each molecule that strikes it while it's empty. Desorption follows from that by detailed balance. “At once” marks a constant over kT/h, about 10¹³ s⁻¹, where this theory fails and no spread is given. A reaction's rate is how fast an unreacted site is converted for good, if that were its only reaction. A product can fall back until its by-product leaves, or until a further step uses it up, which is assumed to take a second. Only the time that a site spends unreacted is counted, so a rate can exceed that step's. The rate includes the wait for a molecule, so it can't exceed the collisions, and methods that all reach that limit may still differ on the barrier. Tunnelling, other conformers and a weakly bound molecule's free gliding are left out, so the spread isn't the whole error. These are single steps on an ideal face, and not rates of growth. An unbonded top on the way in has a loose molecule's estimate, plus 0.14 eV at 500 K, which is the mean excess of six such tops' own vibrations on oxides."}, "known_errors": ["This method's transition states missed our check against measurements: r²SCAN+rVV10 put 18 of 19, mostly of small molecules on silicon and metals, lower against the gas than experiments do, and was off by 0.38 eV on average (76% of their mean size, or 3.7 decades in a rate at 250 °C), and rev-vdW-DF2 by 0.30 eV (59%). A second check judged r²SCAN+rVV10's mean errors by pass marks that we fixed beforehand. Its measurements are mostly of small molecules, and its desorptions mostly of weakly bound ones, near 200 K. The 55 free-energy barriers to desorption from metals were 22% off, mostly too high, which passes, but is no better than guessing one value for all (rev-vdW-DF2 was 30% off, mostly too low, and misses). Without Au and Ag r²SCAN+rVV10's error is 32%, which would miss. The 31 on bare oxides and graphite were 18% off, which passes (rev-vdW-DF2 was 29% off, and misses). The 20 prefactors of desorption were 1.5 decades off, mostly too high, which only just passes, but is no better than guessing one value for all. The 16 free-energy barriers to a first reaction on metals were 26% off, mostly too low, which misses (rev-vdW-DF2 was 26% off, mostly too low, and misses). The 14 free-energy barriers to a layer's decomposition on metals were 51% off, mostly too high, which misses, and is no better than guessing one value for all (rev-vdW-DF2 was 50% off, and misses). The worst was four times too high, in a perfect layer that left its fragments no free site, and 3 more layers gave no value. The 10 chances that a precursor reacts at a collision were 4.2 decades off, too high in 8, which misses, and is no better than guessing one value for all (rev-vdW-DF2 was 4.0 decades off, too high in 8, and misses). About half of those references are our estimates from the dose that saturates a face, whereas the calculation is for its best site. The 12 chances that H₂ or CH₄ reacts at a collision with a metal were 1.6 decades off, too high in 12, which passes (rev-vdW-DF2 was 1.0 decades off, too high in 10, and passes). The 43 full layers' densities were 27% off, which misses. On metals the outcome was right for 42 of 43 molecules that react on heating, and 18 of 27 that leave whole, which misses. Another 5 of its slowest cases hadn't ended. No rate was checked for a precursor of Mo, Ru or Hf, on a native oxide, or for any precursor on a layer.", "The layer is one packing in a small periodic cell, on an ideal slab, and a missing molecule repeats in every cell. A real layer has a range of gaps, and boundaries and dirt, and can spread aside to make room. A co-reactant can also change it, as by hydrolysing a silane's remaining ligands. So these numbers don't say whether a real film grows. No barrier in a layer has been checked against a measurement.", "Forty cases on layers were searched again, from another seed and with twice the effort. In r²SCAN+rVV10, 76 bound states moved by 0.06 eV on average (5% of the binding), and three were lower by 0.2 to 0.9 eV. 126 reactions' tops moved by 0.15 eV (13% of their mean distance from the gas's level): 12 were lower by 0.2 to 1.3 eV, and 14 higher by 0.2 to 1.0. So the fastest rate at 250 °C moved over a hundredfold on 17 of 75 faces. Both searches share their potentials and their rules for sites, and can miss the same path.", "Outside the rates, energies are electronic ones, extrapolated to no smearing, with no zero-point, thermal or entropy terms and no spin–orbit coupling. They hold for this slab and coverage, and the slab's size wasn't varied for this case.", "These are calculated steps on ideal slabs, and no forecast of whether or where a film grows, even where the methods agree. A rule that we built on such steps called 22 of 50 published cases of selective deposition rightly (44%), where always saying “no selectivity” gets 25."], "on_the_full_layer": {"the_layer_alone": {"room_above_the_roomiest_site_Å": 1.8, "work_function_eV": 2.77, "dipole_e_Å": 1.99}, "binding": {"doubts": ["Some of these results are doubtful; see the notes after them."], "value": {"quantity": "adsorption energy of the whole precursor, which is negative where it binds", "eV": {"r²SCAN+rVV10": -0.85, "optB88-vdW": -0.88, "rev-vdW-DF2": -0.75}, "agreement": "The slab's 3 methods with dispersion agree on the sign, and span 0.13 eV, or 15% of r²SCAN+rVV10's value."}, "held_by": "no bond or hydrogen bond, going by distances", "shortest_distances_Å": {"its O to an inhibitor's H": 2.46}, "height_of_its_Ru_above_the_undisturbed_layer's_highest_heavy_atom_Å": 1.7, "bader_charge_of_the_bound_molecule_e": -0.38, "notes_on_the_results": {"doubts": ["The search took the layer to a lower form. Relaxed alone in r²SCAN+rVV10, it lies 0.09 eV lower for the bound precursor, and that energy counts from it. No barrier to the layer's change was calculated."]}}, "reactions": [{"sort": "scission of its Ru–O bond", "equation": "RuO₄ → RuO₃* + O*"}, {"sort": "an attack at a C–H bond of the inhibitor's, whose carbon is bonded to C", "equation": "[C₈H₁₇O₃P]H* + RuO₄ → [C₈H₁₇O₃P]ORuO₂(OH)*", "outcome": "DFT converged a saddle, which in the learned potential leads from the whole precursor to the products. On the way in between the inhibitors, the potential found no hump that lay above both its own top of the reaction and a level 1.1 eV under the gas.", "values": [{"quantity": "energy of the saddle, from the layer and the gas apart", "eV": {"r²SCAN+rVV10": 0.52, "optB88-vdW": 0.58, "rev-vdW-DF2": 0.71}, "agreement": "The slab's 3 methods with dispersion agree on the sign, and span 0.19 eV, or 37% of r²SCAN+rVV10's value."}, {"quantity": "barrier, from the bound precursor to the saddle", "eV": {"r²SCAN+rVV10": 1.36, "optB88-vdW": 1.46, "rev-vdW-DF2": 1.47}, "agreement": "The slab's 3 methods with dispersion span 0.11 eV, or 8% of r²SCAN+rVV10's value."}, {"quantity": "reaction energy with all the products on the surface, from the layer and the gas apart", "eV": {"r²SCAN+rVV10": -1.5, "optB88-vdW": -1.22, "rev-vdW-DF2": -1.06}, "agreement": "The slab's 3 methods with dispersion agree on the sign, and span 0.44 eV, or 29% of r²SCAN+rVV10's value."}], "states": [{"state": "the reaction's top", "energy_eV": 0.52, "lengths_Å": {"H236–O372": 1.08, "C222–O373": 2.35, "C222–H236": 1.53}, "height_of_its_Ru_above_the_undisturbed_layer's_highest_heavy_atom_Å": 0.1, "bonded_neighbours_Å": {"C222": "H237 1.08, C221 1.49, C223 1.51", "H236": "O372 1.08", "O372": "H236 1.08, Ru371 1.81", "O373": "Ru371 1.74"}, "bader_charges_e": {"C222": -0.06, "H236": 0.45, "O372": -0.9, "O373": -0.71}, "moments_muB": {"cell": 0.35, "C222": -0.12, "H236": -0.01, "O372": -0.02, "O373": 0.09}, "work_function_eV": 4.84, "dipole_e_Å": 0.19}, {"state": "the products on the surface", "energy_eV": -1.5, "lengths_Å": {"H236–O372": 0.97, "C222–O373": 1.43, "C222–H236": 3.27}, "height_of_its_Ru_above_the_undisturbed_layer's_highest_heavy_atom_Å": 0.2, "other_changes_among_the_surface's_own_bonds": "H220–O291 formed, and O202–H220 parted", "bonded_neighbours_Å": {"C222": "H237 1.10, O373 1.43, C221 1.52, C223 1.53", "H236": "O372 0.97", "O372": "H236 0.97, Ru371 1.88", "O373": "C222 1.43, Ru371 1.92"}, "bader_charges_e": {"C222": 0.54, "H236": 0.55, "O372": -0.96, "O373": -1.01}, "moments_muB": {"cell": -0.32, "C222": 0.0, "H236": 0.0, "O372": 0.0, "O373": 0.0}, "work_function_eV": 4.79, "dipole_e_Å": 0.23}], "positions_Å": {"the reaction's top": "C221 3.21 6.62 24.96; C222 2.90 5.56 23.96; C223 3.61 5.69 22.64; H236 3.90 4.46 24.32; H237 1.86 5.26 23.87; Ru371 3.99 3.34 26.29; O372 4.73 3.91 24.74; O373 2.50 4.07 25.74; O374 3.86 1.65 26.35; O375 4.63 4.16 27.62"}, "notes_on_the_results": {"doubts": ["The search took the layer to a lower form. Relaxed alone in r²SCAN+rVV10, it lies 0.08 eV lower for the reaction's top, and that energy counts from it. No barrier to the layer's change was calculated."]}}], "rates": {"celsius": [150, 250, 350], "gas_pressure_Pa": 10, "log10_collisions_with_a_site_per_second": [4.3, 4.3, 4.2], "the_whole_molecule": {"vibrations": "estimated", "entropy_of_adsorption_J_per_mol_K_at_250_C_and_1_bar": -141, "desorption": {"log10_prefactor_per_second_at_250_C": 15.4, "arrhenius_activation_energy_eV_at_250_C": {"r²SCAN+rVV10": 0.73, "rev-vdW-DF2": 0.64, "optB88-vdW": 0.76}, "log10_rate_constant_per_second": {"r²SCAN+rVV10": [6.6, 8.3, 9.5], "rev-vdW-DF2": [7.7, 9.2, 10.2], "optB88-vdW": [6.3, 8.1, 9.2], "spread": [1.4, 1.1, 1.0]}}, "log10_share_of_sites_taken_if_it_did_not_react": {"r²SCAN+rVV10": [-2.3, -4.1, -5.2], "rev-vdW-DF2": [-3.4, -5.0, -6.0], "optB88-vdW": [-2.0, -3.8, -5.0], "spread": [1.4, 1.2, 1.0]}}, "reactions": [{"equation": "RuO₄ → RuO₃* + O*"}, {"equation": "[C₈H₁₇O₃P]H* + RuO₄ → [C₈H₁₇O₃P]ORuO₂(OH)*, where the inhibitor's group is in square brackets", "vibrations": "estimated", "over_its_transition_state_from_the_bound_molecule": {"log10_prefactor_per_second_at_250_C": 10.9, "arrhenius_activation_energy_eV_at_250_C": {"r²SCAN+rVV10": 1.31, "rev-vdW-DF2": 1.42, "optB88-vdW": 1.41}, "log10_rate_constant_per_second": {"r²SCAN+rVV10": [-4.8, -1.8, 0.3], "rev-vdW-DF2": [-6.0, -2.8, -0.6], "optB88-vdW": [-5.9, -2.7, -0.5], "spread": [1.2, 1.0, 0.9]}}, "log10_reverse_rate_constant_per_second": {"r²SCAN+rVV10": [-11.4, -6.7, -3.5], "rev-vdW-DF2": [-8.4, -4.3, -1.5], "optB88-vdW": [-8.8, -4.6, -1.7], "spread": [3.0, 2.4, 2.0]}, "log10_chance_that_a_colliding_molecule_reacts_before_it_leaves": {"r²SCAN+rVV10": [-11.4, -10.1, -9.2], "rev-vdW-DF2": [-13.7, -12.0, -10.8], "optB88-vdW": [-12.2, -10.7, -9.7], "spread": [2.3, 1.9, 1.6]}, "log10_rate_per_site_per_second_if_it_were_the_only_reaction": {"r²SCAN+rVV10": [-7.1, -5.9, -5.0], "rev-vdW-DF2": [-9.4, -7.7, -6.6], "optB88-vdW": [-7.9, -6.5, -5.5], "spread": [2.3, 1.8, 1.6]}}]}}, "on_the_layer_with_one_molecule_missing": {"the_layer_alone": {"room_above_the_roomiest_site_Å": 2.9, "work_function_eV": 2.59, "dipole_e_Å": 2.16}, "binding": {"doubts": ["Some of these results are doubtful; see the notes after them."], "value": {"quantity": "adsorption energy of the whole precursor, which is negative where it binds", "eV": {"r²SCAN+rVV10": -1.3, "optB88-vdW": -1.36, "rev-vdW-DF2": -1.13}, "agreement": "The slab's 3 methods with dispersion agree on the sign, and span 0.23 eV, or 18% of r²SCAN+rVV10's value."}, "held_by": "the charge that it has traded with the surface, with no bond or hydrogen bond, going by distances", "shortest_distances_Å": {"its O to an inhibitor's H": 2.3}, "height_of_its_Ru_above_the_undisturbed_layer's_highest_heavy_atom_Å": -2.1, "bader_charge_of_the_bound_molecule_e": -0.54, "notes_on_the_results": {"doubts": ["The bound precursor is partly or wholly an ion, with no bond to the face or the layer. Such ions repel, so this binding holds only for about one to a cell, and doesn't show that they would fill the sites. No hybrid checked that transfer of charge, which semilocal functionals tend to overstate.", "The search met a form of the layer that lies 0.54 eV below the one that it was given, and its energies count from that."]}}, "reactions": [{"sort": "scission of its Ru–O bond", "equation": "RuO₄ → RuO₃* + O*, where the product has changes beyond this equation (1 O–H bond formed with the surface's H)"}], "not_searched": ["No further reaction was searched, since in the learned potential the precursor reacts freely with the face itself."], "rates": {"celsius": [150, 250, 350], "gas_pressure_Pa": 10, "log10_collisions_with_a_site_per_second": [4.3, 4.3, 4.2], "the_whole_molecule": {"vibrations": "estimated", "entropy_of_adsorption_J_per_mol_K_at_250_C_and_1_bar": -141, "desorption": {"log10_prefactor_per_second_at_250_C": 15.4, "arrhenius_activation_energy_eV_at_250_C": {"r²SCAN+rVV10": 1.3, "rev-vdW-DF2": 1.13, "optB88-vdW": 1.36}, "log10_rate_constant_per_second": {"r²SCAN+rVV10": [-0.1, 2.9, 4.9], "rev-vdW-DF2": [1.9, 4.5, 6.2], "optB88-vdW": [-0.8, 2.3, 4.4], "spread": [2.7, 2.2, 1.8]}}, "log10_share_of_sites_taken_if_it_did_not_react": {"r²SCAN+rVV10": [0.0, 0.0, -0.8], "rev-vdW-DF2": [0.0, -0.4, -2.0], "optB88-vdW": [0.0, 0.0, -0.4], "spread": [0.0, 0.4, 1.6]}}, "reactions": [{"equation": "RuO₄ → RuO₃* + O*, where the product has changes beyond this equation (1 O–H bond formed with the surface's H)"}]}}, "run_times": ["annealing of the layer with the learned potential PET-MAD and D3(BJ), 2 runs (340 to 370 atoms): 914 to 1,263 s each on 32 vCPUs (Intel Xeon).", "search for the precursor's poses on the layer with the learned potential PET-MAD and D3(BJ), 2 runs (345 to 375 atoms): 913 to 993 s each on 32 vCPUs (Intel Xeon).", "search for the precursor's reaction in the layer with the learned potential PET-MAD and D3(BJ), 3 runs (345 to 375 atoms): 2,329 to 6,059 s each on 32 vCPUs (AMD EPYC, Intel Xeon).", "r²SCAN+rVV10 relaxation of a molecule in the DFT code, with the learned potential PET-MAD choosing the steps (5 atoms): 27 s on 8 vCPUs (AMD EPYC).", "r²SCAN+rVV10 single point of a molecule in the DFT code, with a search for lower electronic states (5 atoms): 35 s on 8 vCPUs (AMD EPYC).", "r²SCAN+rVV10 relaxation, with the learned potential PET-MAD choosing the steps, 13 runs (340 to 375 atoms): 124 to 1,396 s each on 32 vCPUs (AMD EPYC, Intel Xeon).", "anneals by molecular dynamics, and relaxations with a learned potential, and not DFT, 5 runs (345 to 375 atoms): 124 to 159 s each on one shared H100.", "r²SCAN+rVV10 single point, with a search for lower electronic states, 12 runs (340 to 375 atoms): 1,831 to 5,468 s each on 32 vCPUs (AMD EPYC, Intel Xeon).", "r²SCAN+rVV10 held relaxation, with the learned potential PET-MAD choosing the steps, 2 runs (345 to 375 atoms): 304 to 316 s each on 32 vCPUs (AMD EPYC).", "r²SCAN+rVV10 search for a saddle in the DFT code, with the learned potential PET-MAD choosing the steps, 3 runs (345 to 375 atoms): 1,029 to 2,004 s each on 32 vCPUs (Intel Xeon).", "rev-vdW-DF2 single point, with a search for lower electronic states, 4 runs (340 to 370 atoms): 808 to 1,437 s each on 32 vCPUs (AMD EPYC, Intel Xeon).", "optB88-vdW single point, with a search for lower electronic states, 4 runs (340 to 370 atoms): 763 to 2,095 s each on 32 vCPUs (AMD EPYC, Intel Xeon).", "rev-vdW-DF2 single point of a molecule in the DFT code, with a search for lower electronic states (5 atoms): 14 s on 8 vCPUs (AMD EPYC).", "optB88-vdW single point of a molecule in the DFT code, with a search for lower electronic states (5 atoms): 13 s on 8 vCPUs (AMD EPYC).", "rev-vdW-DF2 single point, with a search for lower electronic states, 8 runs (345 to 375 atoms): 522 to 1,589 s each on 60 vCPUs (AMD EPYC, Intel Xeon).", "optB88-vdW single point, with a search for lower electronic states, 8 runs (345 to 375 atoms): 440 to 1,675 s each on 60 vCPUs (AMD EPYC, Intel Xeon).", "r²SCAN+rVV10 search for a saddle in the DFT code, with the learned potential PET-MAD choosing the steps (345 atoms): 11,016 s on 60 vCPUs (Intel Xeon).", "r²SCAN+rVV10 single point, with a search for lower electronic states, 3 runs (345 atoms): 977 to 2,351 s each on 60 vCPUs (AMD EPYC, Intel Xeon).", "r²SCAN+rVV10 held relaxation, with the learned potential PET-MAD choosing the steps (345 atoms): 792 s on 60 vCPUs (AMD EPYC).", "r²SCAN+rVV10 relaxation, with the learned potential PET-MAD choosing the steps (345 atoms): 1,672 s on 60 vCPUs (AMD EPYC)."]}